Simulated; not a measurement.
{"formula": "ZnBeO2", "space_group": "I-42d", "property": "infrared spectrum", "method": {"name": "r²SCAN, from the harmonic vibrations at Γ and the Born charges", "program": "dft", "known_error": "In our tests of r²SCAN on 200 measured infrared and Raman lines of 41 crystals, half of the frequencies were within 1.6% and nine in ten within 7%, soft ones worst, but no intensity was compared with a measurement."}, "notes": ["By symmetry, the optical modes are A1 + 3B1, seen in Raman spectra alone; 3B2 + 6E, seen in both Raman and infrared spectra; and 2A2, seen in neither.", "Only a few kinds of bond are examined in naming a mode's motion, so it may also stretch others.", "The lines are at their harmonic, transverse frequencies. Stability away from Γ wasn't calculated. Intensities are areas, averaged over directions and for a mole of the formula as it's written. A relative one has the largest as 100, and is null where symmetry forbids the line. Brackets give the direction of the field that is absorbed. Only the main shares of the kinetic energy are given.", "The remaining notes are on the crystal's structure and ground state.", "The gap in r²SCAN is typically 20 to 30% too narrow, by our tests."], "structure": {"cell": {"a": 4.256, "c": 7.915}, "sites": [["Zn", "4a", 0, 0, 0], ["Be", "4b", 0, 0, 0.5], ["O", "8d", 0.312, 0.25, 0.125]], "relaxed_in": "r²SCAN", "starting_structure": "a calculated one from the Materials Project"}, "values": {"infrared_active_lines": 9, "strongest_line_cm-1": 710, "its_intensity_km_per_mol": 1200, "total_intensity_km_per_mol": 2752, "highest_polar_longitudinal_frequency_cm-1": 903, "lines": [{"frequency_cm-1": 174, "symmetry": "E (⊥ c)", "relative_intensity": 0, "raman_active": true, "kinetic_energy": "Zn 88%"}, {"frequency_cm-1": 190, "symmetry": "B1", "relative_intensity": null, "raman_active": true, "kinetic_energy": "Zn 96%"}, {"frequency_cm-1": 242, "symmetry": "B2 (∥ c)", "relative_intensity": 10, "raman_active": true, "kinetic_energy": "O 46%, Zn 37%, Be 16%"}, {"frequency_cm-1": 337, "symmetry": "E (⊥ c)", "relative_intensity": 28, "raman_active": true, "kinetic_energy": "O 50%, Zn 37%"}, {"frequency_cm-1": 479, "symmetry": "E (⊥ c)", "relative_intensity": 1, "raman_active": true, "kinetic_energy": "O 90%"}, {"frequency_cm-1": 550, "symmetry": "E (⊥ c)", "relative_intensity": 8, "raman_active": true, "kinetic_energy": "O 88%"}, {"frequency_cm-1": 566, "symmetry": "A2", "relative_intensity": null, "raman_active": false, "kinetic_energy": "O 100%"}, {"frequency_cm-1": 567, "symmetry": "B2 (∥ c)", "relative_intensity": 17, "raman_active": true, "kinetic_energy": "O 86%"}, {"frequency_cm-1": 570, "symmetry": "A1", "relative_intensity": null, "raman_active": true, "kinetic_energy": "O 100%"}, {"frequency_cm-1": 578, "symmetry": "B1", "relative_intensity": null, "raman_active": true, "kinetic_energy": "O 97%"}, {"frequency_cm-1": 644, "symmetry": "A2", "relative_intensity": null, "raman_active": false, "kinetic_energy": "O 100%", "motion": "stretches Be–O"}, {"frequency_cm-1": 662, "symmetry": "E (⊥ c)", "relative_intensity": 17, "raman_active": true, "kinetic_energy": "Be 84%, O 16%", "motion": "stretches Be–O"}, {"frequency_cm-1": 675, "symmetry": "B2 (∥ c)", "relative_intensity": 47, "raman_active": true, "kinetic_energy": "Be 62%, O 38%", "motion": "stretches Be–O"}, {"frequency_cm-1": 710, "symmetry": "E (⊥ c)", "relative_intensity": 100, "raman_active": true, "kinetic_energy": "Be 85%", "motion": "stretches Be–O"}, {"frequency_cm-1": 722, "symmetry": "B1", "relative_intensity": null, "raman_active": true, "kinetic_energy": "Be 99%", "motion": "stretches Be–O"}]}, "ground_state": {"method": "r²SCAN", "program": "dft", "energy_above_hull_meV_per_atom": 43, "magnetic_order": "none"}, "notes_on_the_results": {"notes": ["The Born charges, as means over directions and each element's atoms, are 2.05 for Zn, 1.88 for Be and −1.96 for O."]}, "run_times": {"this_property": ["r²SCAN DFPT Γ-point phonons, permittivity and Born charges with their ground state (8 atoms, 128 k-points, further k-points of its own for the field's response): 15 s on 4 vCPUs (AMD EPYC 9R45)."]}}